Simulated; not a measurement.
{"formula": "NaCuF5", "space_group": "C2/c", "property": "relaxed structure and formation energy", "method": {"name": "r²SCAN", "program": "dft", "known_error": "On oxides and halides in our tests, it missed measured formation enthalpies by 0.07 eV per atom and volumes by 1% on average. Its competing phases and elements may have used any of our builds. Put on one zero, their energies agreed within 0.13 meV per atom in nine of ten, but about one magnetic run in fifty ended in another state."}, "notes": ["DFT took every step of the relaxation. No distortion of lower symmetry was looked for, except any that an order of spins or orbitals brings, so the crystal may be unstable against one.", "The hull is built from a list of measured and predicted phases of these elements, in the same method. Most of those were relaxed by a learned potential and then loosely by DFT, which in a few left the potential's cell as it was.", "In our tests the cohesive energies of 22 transition metals missed by 0.4 eV per atom on average, and a compound carries its elements' errors in proportion.", "A label such as F1 counts that element's sites, in the structure's order.", "The formation energy is relative to bcc Na, fcc Cu and F₂ molecules.", "Our list of phases has no other structure of this formula, so none was compared.", "r²SCAN can choose the wrong magnetic order, or give one to a crystal that really has none."], "caution": "Some of these results are doubtful; see the notes after them.", "structure": {"cell": {"a": 8.756, "b": 6.063, "c": 7.594, "beta": 115.1}, "sites": [["Na", "4e", 0, 0.4663, 0.25], ["Cu", "4a", 0, 0, 0], ["F", "4e", 0, 0.0501, 0.25], ["F", "8f", 0.0456, 0.284, -0.0031], ["F", "8f", 0.2154, 0.0625, 0.6136]], "relaxed_in": "r²SCAN", "before_relaxation": {"source": "a calculated one from the Alexandria database", "space_group": "C2/c", "cell": {"a": 8.799, "b": 6.044, "c": 7.798, "beta": 114.66}, "sites": [["Na", "4e", 0, 0.4823, 0.25], ["Cu", "4a", 0, 0, 0], ["F", "4e", 0, 0.0306, 0.25], ["F", "8f", 0.0608, 0.2866, 0.0131], ["F", "8f", 0.2137, 0.0852, 0.6089]]}}, "values": {"formation_energy_eV_per_atom": -1.823, "energy_above_hull_meV_per_atom": 30, "cohesive_energy_eV_per_atom": 3.16, "band_gap_eV": 0.85, "gap_is_direct": false, "least_direct_gap_eV": 0.92, "density_g_per_cm3": 3.3, "volume_Å3_per_atom": 13.04, "magnetic_order": "antiferromagnetic", "kind_of_order_is_decided_in_this_method": true, "net_moment_μB_per_formula_unit": 0.0, "dimensions_of_bonding": 3, "is_polar": false, "nearest_neighbours_Å": {"Cu–F": 1.75, "Na–F": 2.26}, "neighbours": {"Na": "7 F at 2.26 to 2.52 Å [distorted NaF₇ pentagonal bipyramid]", "Cu": "6 F (2 at 1.75, 2 at 1.77 and 2 at 1.92 Å) [CuF₆ octahedron]", "F1": "2 Cu at 1.92 Å (162° apart) and 1 Na at 2.52 Å", "F2": "1 Cu at 1.77 Å and 2 Na at 2.31 and 2.39 Å", "F3": "1 Cu at 1.75 Å and 1 Na at 2.26 Å"}, "shortest_distances_of_other_pairs_Å": {"Na–Cu": 3.41, "Cu–Cu": 3.8, "Na–Na": 3.82}, "lowest_mixture_of_other_formulas": [{"formula": "NaCuF4", "space_group": "Cmc2_1", "share_of_atoms": 0.857, "formation_energy_eV_per_atom": -2.153, "structure_is_from": "our own calculations"}, {"formula": "F2", "space_group": "C2/c", "share_of_atoms": 0.143, "formation_energy_eV_per_atom": -0.048, "structure_is_from": "the Materials Project"}], "energy_above_that_mixture_meV_per_atom": 30}, "notes_on_the_results": {"notes": ["Through its 7 F, Na shares edges with 2 Na and 2 Cu, and corners with 4 Cu. Through its 6 F, Cu shares edges with 2 Na, and corners with 4 Na and 2 Cu (Cu–F–Cu 162°).", "The band gap is indirect, from the zone-boundary point k = (0.5, 0.5, −0.5) to the zone-boundary point k = (0, 0, 0.5). The least direct gap lies at the zone-boundary point k = (0.5, 0.5, −0.5). Here k is in the reciprocal axes of the conventional cell.", "Without a U, the gap in r²SCAN of a compound with moments on an open d shell can be several times too narrow."]}, "run_times": {"relaxation_and_ground_state": ["The learned potential PET-MAD, first guess at the structure, which DFT may not use (14 atoms): 14 s on 4 vCPUs (AMD EPYC).", "r²SCAN single point, 17 runs (14 atoms): from 11 s to 24 s (both of those: 63 k-points, spin-polarised) on 4 vCPUs, summing to 4.2 min.", "r²SCAN single point, 29 runs: from 4 s (14 atoms, 256 k-points) to 31 s (56 atoms, 45 k-points, spin-polarised, light settings) on 16 vCPUs, summing to 6.0 min.", "r²SCAN relaxation, 13 runs (14 atoms): from 6 s (120 k-points, 8 steps) to 59 s (245 k-points, spin-polarised, 6 steps) on 16 vCPUs, summing to 5.8 min.", "r²SCAN single point with band energies, 3 runs (14 atoms, 245 k-points, spin-polarised): from 22 s (bands at 187 k-points) to 38 s (bands at 118 k-points) on 16 vCPUs (Intel Xeon), summing to 82 s.", "Together these used 3.8 vCPU-hours."]}}